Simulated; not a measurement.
{"formula": "RbKF3", "space_group": "Imma", "property": "orbital make-up of the electronic states", "method": {"name": "r²SCAN, with Löwdin's projections of the states", "program": "our DFT code", "known_error": "In our tests on 61 crystals, our DFT code and VASP agreed within 0.05 eV on a centre and 1 point on a share nine times in ten, but another choice of orbitals often changes a share by 10 to 60% of itself, and typically moves a centre by 0.1 eV, or by 0.3 for an early metal's d and 0.7 for a metal's p."}, "notes": ["Our DFT code projects the states on free atoms' orbitals, made orthogonal by Löwdin's method, and our own script averages over energy, so counts and shares are approximate.", "A shell's centre is the mean energy of the middle 80% of its filled states, over all its element's atoms, and its marks are the means around their 10% and 90% points. Its count includes its share of the bonds, so a formally empty shell has one too.", "What a shell has below the lowest energy that is counted, as in the 2s bands of N, O and F, is left out, so its count can be short.", "Energies are from the valence-band top, and states are counted down to −12 eV, or −17 for Rb 4p and K 3p. A shell may have gaps between its marks, so its centre is a mean and needn't be a level. Weight in a distant band can pull a mark far out, and the centre too.", "The shares of the highest filled and the lowest empty state are means over any states that are degenerate with them. Those within 0.3 eV can differ, since a flatter band nearby can outweigh that state.", "The rest of the states lies in shells that aren't named, such as most elements' outer s, or in no orbital, as between the atoms. Most metals' empty p shells aren't projected on, so their neighbours' counts and shares take in part of that weight.", "These states are calculated without spin–orbit coupling, which would split Rb 4p.", "The remaining notes are on the crystal's structure and ground state.", "Where the moments lie on non-metals, the gap in r²SCAN can be far narrower than a hybrid functional's.", "r²SCAN can choose the wrong magnetic order, or give one to a crystal that really has none."], "caution": "The crystal's structure or ground state is in some doubt; see the notes after the results.", "values": {"filled_shells": {"Rb 4p": {"electrons_per_atom": 6.0, "centre_eV": -7.57, "lower_mark_eV": -7.7, "upper_mark_eV": -7.2}, "K 3p": {"electrons_per_atom": 6.0, "centre_eV": -10.39, "lower_mark_eV": -10.5, "upper_mark_eV": -10.3}, "F 2p": {"electrons_per_atom": 5.6, "centre_eV": -1.69, "lower_mark_eV": -3.6, "upper_mark_eV": -0.3}}, "shares_within_0.3_eV_of_the_valence_band_top_percent": {"F 2p": 96, "the rest": 4}, "shares_within_0.3_eV_of_the_conduction_band_bottom_percent": {"F 2p": 97, "the rest": 3}, "shares_of_the_highest_filled_state_percent": {"F 2p": 95, "the rest": 5}, "shares_of_the_lowest_empty_state_percent": {"F 2p": 96, "the rest": 4}, "other_spins_edge_below_the_valence_band_top_eV": 0.0, "other_spins_edge_above_the_conduction_band_bottom_eV": 5.19, "top_and_bottom_have_opposite_spins": false}, "structure": {"cell": {"a": 5.374, "b": 10.407, "c": 7.65}, "sites": [["Rb", "4a", 0, 0, 0], ["K", "4e", 0, 0.25, 0.4263], ["F", "4e", 0, 0.25, 0.0925], ["F", "8h", 0, 0.0246, 0.6234]], "relaxed_in": "r²SCAN", "starting_structure": "a calculated one from the Alexandria database"}, "ground_state": {"method": "r²SCAN", "program": "our DFT code", "energy_above_hull_meV_per_atom": 35, "magnetic_order": "ferromagnetic", "kind_of_order_is_decided_in_this_method": false}, "notes_on_the_results": {"notes": ["The highest energy at which Rb 4p holds most of the states is −7.30 eV, and the next band begins 2.10 eV above that. The highest energy at which K 3p holds most of the states is −10.25 eV, and the next band begins 2.40 eV above that.", "The remaining notes are on the crystal's structure and ground state.", "The magnetic order is undecided, since the lowest states are too close to rank with confidence.", "The gap depends on the order: in r²SCAN and on the same k-points, another state, with opposed spins and no net moment, has a gap that is 0.06 eV wider."]}, "run_times": {"this_property": ["Our DFT code, r²SCAN single point with density of states (10 atoms, 7×7×7 k-mesh, 13×13×13 k-mesh for the density of states, spin-polarised): 39 s on 16 vCPUs (Intel Xeon)."]}}